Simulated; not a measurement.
{"formula": "SrBe3O4", "space_group": "P-62c", "property": "point defect", "of": {"defect": "F on O's site", "site": ["O", "2d", "2/3", "1/3", 0.25]}, "method": {"name": "HSE06 supercell at one k-point, with the atoms held where r²SCAN left them after a search in PBEsol, and corrected for its size", "program": "VASP 6.6.1, with our DFT code for the band gap and the permittivities, and pydefect 0.10.1 for the correction"}, "notes": ["Charges from +1 to −1 were calculated, in a supercell of 112 atoms whose images lie 10.0 Å apart. There, at one mean-value k-point, away from Γ, VASP relaxed nine defect structures with PBEsol, and then, with r²SCAN, the best at each charge that the defect held. A relaxation stops, often at its first step in the second functional, once it is predicted to gain under 4 meV more in the first or 8 meV in the second, and that gain is counted. One that runs out of steps may have up to 50 meV left. The size correction (after Kumagai and Oba) uses a static permittivity of 8.0 to 8.8 by axis. Of two sites it is on the one that is lowest at a charge of +1, by 0.64 eV in PBEsol. Its other charges were started only there, and on another site its levels may differ.", "Only the nearest neighbours are listed, so longer bonds may be left out.", "The remaining notes are on the crystal's structure and ground state.", "The gap in r²SCAN is typically 20 to 30% too narrow, by our tests."], "caution": "Some of these results are doubtful; see the notes after them.", "values": {"host_band_gap_eV": 5.72, "stable_charges": null, "transition_levels": [{"charges": "+1/-1", "above_valence_band_eV": null, "below_conduction_band_eV": null}]}, "structure": {"cell": {"a": 4.587, "c": 8.917}, "sites": [["Sr", "2c", "1/3", "2/3", 0.25], ["Be", "2a", 0, 0, 0], ["Be", "4f", "1/3", "2/3", 0.5711], ["O", "2d", "2/3", "1/3", 0.25], ["O", "6g", 0.3344, 0, 0]], "relaxed_in": "r²SCAN", "starting_structure": "a measured one from the Crystallography Open Database"}, "ground_state": {"method": "r²SCAN", "program": "our DFT code", "energy_above_hull_meV_per_atom": 0, "magnetic_order": "none"}, "notes_on_the_results": {"notes": ["VASP then ran HSE06 on two of the defect's structures and on the perfect cell, with the atoms held. Those are the states that were stable in r²SCAN or might become so, and the hybrid hasn't tested any other charge. The valence-band top is the perfect cell's highest level, moved by r²SCAN's step from its k-point to the true top, and the gap of 5.7 eV is HSE06's by our DFT code.", "As the Fermi level rises through the gap, the defect's charge seems to go from +1 to −1. (+1/−1) isn't settled: at a charge of 0, the search for a trapped electron found only one that has at most a quarter of its orbital on any one atom, and whose depth this method can't give. Such a carrier can still be a small polaron that one atom shares with its neighbours. By r²SCAN or r²SCAN+rVV10, with the self-interaction taken out, most that we examined had over two thirds of their orbital on seven atoms. Whatever that state's energy, the charges +1 and −1 cross 5.46 eV above the valence-band top and 0.26 eV below the conduction-band bottom, so the donor level is at least that deep. The charge of −1 may not be stable at all, since the state at a charge of 0 may lie lower.", "Counting from the valence-band top, the study from r²SCAN's energies, in the same gap, has (+1/−1) unsettled at 5.50 eV. Not all of that study's levels are settled.", "At a charge of +1, it has 2 Be at 1.72 Å, where O had 2 Be at 1.59 Å. At a charge of −1, it has 2 Be at 1.74 Å and 1 Sr at 2.57 Å, where O had 2 Be at 1.59 Å and 1 Sr at 2.65 Å, and lies 0.3 Å off the site.", "HSE06 often makes so wide a gap too narrow, by a few tenths of an eV or, in the widest, by over 2 eV, so levels may lie further from one edge or both than is given, and one just inside the true gap may be missed."], "on_the_method": {"known_error": "Twenty donors' levels were 0.13 eV from measured ones on average, but the eight deeper than 0.1 eV were 0.3 off and the worst 1.2."}}, "run_times": {"this_property": ["Our DFT code, r²SCAN single point (16 atoms, 75 k-points): 10 s on 4 vCPUs (AMD EPYC).", "Our DFT code, HSE06 single point with band energies (16 atoms, 48 k-points, bands at 1 k-point): 12 s on 16 vCPUs (AMD EPYC).", "Our DFT code, r²SCAN single point with band energies (16 atoms, 196 k-points, bands at 4 k-points): 14 s on 4 vCPUs (Intel Xeon).", "Our DFT code, r²SCAN DFPT Γ-point phonons, permittivity and Born charges with their ground state (16 atoms, 75 k-points, further k-points of its own for the field's response): 21 s on 16 vCPUs (AMD EPYC).", "pydefect, finite-size charge corrections, 13 runs: 2 to 4 s each on 4 vCPUs, summing to 36 s.", "Its runs, timed or not, include those on the perfect crystal, and the semilocal search for the defect's structures."]}}